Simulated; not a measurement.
{"material": "Fm-3m NbN(100) on I4/mcm CuAl₂(101)", "family": "joints between two conductors", "design": {"substrate": "CuAl2", "film": "NbN", "fit": 1}, "method": "One abrupt interface between two stoichiometric slabs in vacuum, at 0 K, with the film strained to the substrate. Indices are on the axes of each space group's standard setting. Each crystal was relaxed beforehand in r²SCAN+rVV10 in VASP. The learned potential PET-MAD ranked its faces and endings, and with D3 chose the arrangement, and but for magnetic metals and some other magnets set the film's thinning and inner displacements and each slab's far face, which DFT holds as they are. r²SCAN+rVV10 in our DFT code (PAW, 480 eV, dipole correction) relaxed up to 6 Å on each side of the interface, and the same atoms of each slab alone, for up to three pairs of endings. The values are those of the pair with the highest work of separation less the cost of its two cuts, which is the potential's less what the bare slabs gain in DFT.", "check_against_measurements": {"summary": "The works were compared with published values for 30 pairs. The 6 pairs of solid elements, whose values rest on estimated surface energies, were 0.27 J/m² off (root mean square), but the 24 of a metal on a carbide, nitride or boride, mostly measured as liquid drops and then raised by 28% (the median by which the solid metals' calculated surface energies exceed their liquids' measured surface tensions), were 1.3 J/m² too high on average, and their differences hardly beat predicting none (1.15 against 1.26 J/m²). The work functions of 41 faces, nearly all of elements, were 0.31 eV off, and 0.11 eV too low on average. Works between other compounds, and the distance, are unchecked. About a fifth of the library was added after this comparison: most of its magnets, ordered alloys and semimetals, every crystal of over 24 atoms, and those with Pr, Nd or a noble gas.", "properties": {"work of separation": {"bar": "missed, with an error in a change of 1.18 J/m², against a bar of 0.45 and 1.44 for predicting no change", "least_change_taken_as_resolved": "1.45 J/m²"}, "contact potential": {"bar": "missed, with an error in a change of 0.41 eV, against a bar of 0.30 and 0.82 for predicting no change", "least_change_taken_as_resolved": "0.45 eV"}}}, "warnings": ["Nothing tests how far the two crystals would react in time, or whether this interface could be grown. Other faces, endings or oxygen contents can give very different values."], "substrate": {"formula": "CuAl2", "space_group": "I4/mcm", "lattice_lengths_A": [5.99, 5.99, 4.791], "face": "(101)", "cells_in_the_ending": 1, "outer_planes_before_relaxing": "Al, Cu at 0.3 Å, Al at 0.7 Å, Al at 1.9 Å", "on_the_relaxed_bare_face": "each element's outermost atom lies at a depth of 0.0 Å for Al and 0.3 Å for Cu", "bare_work_function_eV": 4.68}, "film": {"formula": "NbN", "space_group": "Fm-3m", "lattice_lengths_A": [4.404, 4.404, 4.404], "face": "(100)", "cells_in_the_ending": 1, "outer_planes_before_relaxing": "NbN, NbN at 2.2 Å", "on_the_relaxed_bare_face": "each element's outermost atom lies at a depth of 0.0 Å for N and 0.4 Å for Nb", "note": "The lattice lengths are the unstrained crystal's, and the bare levels the strained film's.", "bare_work_function_eV": 3.22}, "fit": "10 cells of NbN(100) on 4 of CuAl₂(101), with [011] along [010], in 91.9 Å² and 204 atoms; the film is strained by −1.5% and −3.8% in the plane and +1.2% along its normal", "values": {"work_of_separation_J_per_m2": 1.7, "shortest_distance_across_A": 1.92, "contact_potential_eV": -1.46}, "standard_errors": {}, "definitions": {"work_of_separation_J_per_m2": "The energy to part the interface into two relaxed slabs, with the film still strained.", "shortest_distance_across_A": "The shortest distance between an atom of the substrate and one of the film.", "contact_potential_eV": "The film's work function less the substrate's, on the bare faces that join."}, "search": ["the learned potential PET-MAD, with D3's dispersion, relaxed 32 placings, and has a work of separation of 1.66 J/m² for this one", "CuAl₂ ends, before relaxing and in one cell of its face, in Al, Cu at 0.3 Å, Al at 0.7 Å, Al at 1.9 Å", "NbN ends, before relaxing and in one cell of its face, in NbN, NbN at 2.2 Å"], "other_endings": [], "bonding": "shortest distance across 1.92 Å (N–Al, the film's atom first); contacts within 1.17 times their covalent radii and 0.7 Å of both atoms' shortest: N–Al 4.4 per nm² at 1.92–2.06 Å, Nb–Al 8.7 per nm² at 2.66–3.06 Å, Nb–Cu 8.7 per nm² at 2.71–3.29 Å", "structure": {"cell_A": [[-3.687, 4.721, 0.0], [-12.091, -9.442, 0.0], [0.0, 0.0, 38.4]], "symbols": "Al Cu Al Al Cu Al Al Cu Al Al Cu Al Al Cu Al Al Cu Al Al Cu Al Al Cu Al Al Cu Al Al Cu Al Al Cu Al Al Cu Al Al Cu Al Al Cu Al Al Cu Al Al Cu Al Al Cu Al Al Cu Al Al Cu Al Al Cu Al Al Cu Al Al Cu Al Al Cu Al Al Cu Al Al Cu Al Al Cu Al Al Cu Al Al Cu Al Nb N Nb N Nb N Nb N Nb N Nb N Nb N Nb N Nb N Nb N Nb N Nb N Nb N Nb N Nb N Nb N Nb N Nb N Nb N Nb N Nb N Nb N Nb N Nb N Nb N Nb N Nb N Nb N Nb N Nb N Nb N Nb N Nb N Nb N Nb N Nb N Nb N Nb N Nb N Nb N Nb N Nb N Nb N Nb N Nb N Nb N Nb N Nb N Nb N Nb N Nb N Nb N Nb N Nb N Nb N Nb N Nb N Nb N Nb N Nb N", "substrate_atoms": 84, "positions_from_the_learned_potential_A": [[-8.77, -0.97, 6.54], [-9.14, -3.36, 6.74], [-6.68, -2.74, 7.11], [-6.76, -0.26, 8.3], [-10.4, -4.36, 8.66], [-9.21, -2.16, 9.02], [-6.83, -2.77, 10.17], [-5.58, -0.56, 10.53], [-9.19, -4.61, 10.86], [-9.22, -2.19, 12.04], [-6.78, -1.5, 12.38], [-6.7, -4.03, 12.72], [-9.22, -4.65, 13.86], [-7.97, -2.42, 14.2], [-5.54, -1.77, 14.56], [-6.7, -4.06, 15.69], [-9.11, -3.44, 16.03], [-8.0, -1.16, 16.34], [-5.4, -1.95, 18.31], [-10.25, -4.44, 17.96], [-7.86, -3.33, 18.25], [-3.91, -0.97, 6.54], [-7.96, 1.37, 6.74], [-5.5, 1.98, 7.11], [-1.89, -0.26, 8.3], [-9.22, 0.36, 8.66], [-4.34, -2.16, 9.02], [-5.65, 1.95, 10.17], [-4.4, 4.16, 10.53], [-8.01, 0.11, 10.86], [-4.35, -2.19, 12.04], [-5.6, 3.22, 12.38], [-5.52, 0.7, 12.72], [-8.02, 0.13, 13.88], [-3.13, -2.39, 14.28], [-4.35, 3.02, 14.58], [-5.59, 0.68, 15.62], [-4.33, -3.31, 16.23], [-2.86, -1.3, 16.54], [-4.25, 2.75, 18.18], [-5.67, -4.43, 17.91], [-6.86, 0.54, 18.31], [-14.82, -5.69, 6.54], [-3.09, 1.37, 6.74], [-12.73, -7.47, 7.11], [-12.8, -4.98, 8.3], [-4.35, 0.36, 8.66], [-3.16, 2.56, 9.02], [-12.88, -7.49, 10.17], [-11.62, -5.28, 10.53], [-3.14, 0.11, 10.86], [-3.17, 2.53, 12.04], [-12.83, -6.22, 12.38], [-0.66, 0.7, 12.72], [-3.17, 0.1, 13.93], [-1.95, 2.28, 14.28], [-11.58, -6.52, 14.59], [-0.68, 0.72, 15.79], [-3.16, 1.38, 16.19], [-13.94, -5.92, 16.51], [-11.51, -6.58, 17.72], [-4.5, 0.2, 17.7], [-2.01, 0.57, 18.28], [-9.95, -5.69, 6.54], [-14.0, -3.36, 6.74], [-11.55, -2.74, 7.11], [-7.94, -4.98, 8.3], [-15.26, -4.36, 8.66], [-10.39, -6.88, 9.02], [-11.7, -2.77, 10.17], [-10.44, -0.56, 10.53], [-14.05, -4.61, 10.86], [-10.4, -6.91, 12.04], [-11.65, -1.5, 12.38], [-11.57, -4.03, 12.72], [-14.1, -4.65, 13.89], [-12.84, -2.47, 14.22], [-10.41, -1.79, 14.59], [-11.53, -4.1, 15.69], [-14.04, -3.44, 16.07], [-9.06, -5.94, 16.4], [-10.31, -1.97, 17.57], [-15.27, -4.37, 18.01], [-12.64, -3.51, 18.05], [-4.42, 2.56, 31.56], [-4.71, 0.44, 31.86], [-4.72, 0.44, 29.62], [-4.43, 2.56, 29.4], [-4.43, 2.57, 27.22], [-4.72, 0.44, 27.22], [-4.74, 0.48, 25.09], [-4.4, 2.6, 24.82], [-4.46, 2.61, 22.5], [-4.72, 0.47, 22.74], [-4.66, 0.4, 20.42], [-4.43, 2.56, 20.2], [-14.1, -4.99, 31.56], [-2.29, 2.33, 31.86], [-2.3, 2.33, 29.62], [-14.1, -4.99, 29.4], [-14.11, -4.99, 27.22], [-2.3, 2.33, 27.22], [-2.22, 2.3, 25.03], [-14.23, -4.98, 25.09], [-14.01, -5.0, 22.9], [-2.37, 2.31, 22.79], [-2.28, 2.41, 20.65], [-14.0, -4.96, 20.78], [-11.68, -3.1, 31.56], [-11.96, -5.23, 31.86], [-11.97, -5.22, 29.62], [-11.69, -3.1, 29.4], [-11.69, -3.1, 27.22], [-11.98, -5.22, 27.22], [-12.07, -5.17, 24.92], [-11.52, -3.07, 25.11], [-11.75, -3.07, 22.9], [-11.89, -5.18, 22.64], [-11.91, -5.19, 20.17], [-11.74, -3.04, 20.75], [-9.26, -1.22, 31.56], [-9.55, -3.34, 31.86], [-9.55, -3.34, 29.62], [-9.27, -1.21, 29.4], [-9.27, -1.21, 27.22], [-9.56, -3.33, 27.22], [-9.41, -3.39, 24.99], [-9.32, -1.22, 24.96], [-9.24, -1.18, 22.67], [-9.61, -3.32, 22.73], [-9.64, -3.35, 20.39], [-9.54, -1.26, 20.62], [-6.84, 0.67, 31.56], [-7.13, -1.45, 31.86], [-7.14, -1.45, 29.62], [-6.85, 0.68, 29.4], [-6.85, 0.68, 27.22], [-7.14, -1.45, 27.22], [-7.14, -1.37, 25.1], [-6.79, 0.71, 24.75], [-6.88, 0.62, 22.47], [-7.12, -1.49, 22.81], [-7.33, -1.46, 20.55], [-6.84, 0.7, 20.27], [-2.58, 0.2, 31.56], [-2.87, -1.92, 31.86], [-2.87, -1.92, 29.62], [-2.59, 0.2, 29.4], [-2.59, 0.21, 27.22], [-2.88, -1.92, 27.22], [-2.86, -1.93, 25.11], [-2.67, 0.19, 24.77], [-2.59, 0.18, 22.48], [-2.91, -1.96, 22.73], [-2.89, -1.84, 20.48], [-2.51, 0.28, 20.22], [-12.25, -7.35, 31.56], [-0.45, -0.03, 31.86], [-0.46, -0.03, 29.62], [-12.26, -7.35, 29.4], [-12.26, -7.35, 27.22], [-0.46, -0.03, 27.22], [-0.58, 0.03, 25.08], [-12.13, -7.31, 25.1], [-12.31, -7.26, 22.9], [-0.42, 0.02, 22.81], [-0.4, -0.04, 20.54], [-12.26, -7.28, 20.78], [-9.83, -5.46, 31.56], [-10.12, -7.59, 31.86], [-10.13, -7.58, 29.62], [-9.84, -5.46, 29.4], [-9.85, -5.46, 27.22], [-10.13, -7.58, 27.22], [-10.0, -7.6, 24.98], [-9.97, -5.47, 25.11], [-9.78, -5.48, 22.91], [-10.2, -7.58, 22.72], [-10.18, -7.59, 20.32], [-9.82, -5.5, 20.76], [-7.42, -3.58, 31.56], [-7.7, -5.7, 31.86], [-7.71, -5.7, 29.62], [-7.42, -3.57, 29.4], [-7.43, -3.57, 27.22], [-7.72, -5.7, 27.22], [-7.8, -5.64, 25.01], [-7.26, -3.53, 25.04], [-7.49, -3.64, 22.84], [-7.67, -5.72, 22.81], [-7.87, -5.75, 19.82], [-7.51, -3.71, 20.71], [-5.0, -1.69, 31.56], [-5.28, -3.81, 31.86], [-5.29, -3.81, 29.62], [-5.01, -1.68, 29.4], [-5.01, -1.68, 27.22], [-5.3, -3.81, 27.22], [-5.16, -3.81, 25.1], [-4.99, -1.65, 24.83], [-5.02, -1.65, 22.5], [-5.31, -3.77, 22.84], [-5.36, -3.93, 20.57], [-5.11, -1.76, 20.3]], "relaxed_positions_A": [[-8.77, -0.97, 6.54], [-9.14, -3.36, 6.74], [-6.68, -2.74, 7.11], [-6.76, -0.26, 8.3], [-10.4, -4.36, 8.66], [-9.21, -2.16, 9.02], [-6.83, -2.77, 10.17], [-5.58, -0.56, 10.53], [-9.19, -4.61, 10.86], [-9.22, -2.19, 12.04], [-6.78, -1.5, 12.38], [-6.7, -4.03, 12.72], [-9.22, -4.63, 13.87], [-7.96, -2.41, 14.22], [-5.53, -1.76, 14.56], [-6.69, -4.04, 15.71], [-9.08, -3.39, 16.06], [-7.84, -1.17, 16.4], [-5.33, -1.96, 18.29], [-10.16, -4.33, 18.08], [-7.81, -3.37, 18.3], [-3.91, -0.97, 6.54], [-7.96, 1.37, 6.74], [-5.5, 1.98, 7.11], [-1.89, -0.26, 8.3], [-9.22, 0.36, 8.66], [-4.34, -2.16, 9.02], [-5.65, 1.95, 10.17], [-4.4, 4.16, 10.53], [-8.01, 0.11, 10.86], [-4.35, -2.19, 12.04], [-5.6, 3.22, 12.38], [-5.52, 0.7, 12.72], [-8.03, 0.12, 13.88], [-3.12, -2.38, 14.27], [-4.33, 3.01, 14.59], [-5.57, 0.69, 15.6], [-4.31, -3.37, 16.15], [-2.94, -1.34, 16.54], [-4.25, 2.78, 17.98], [-5.59, -4.42, 17.92], [-6.82, 0.62, 18.33], [-14.82, -5.69, 6.54], [-3.09, 1.37, 6.74], [-12.73, -7.47, 7.11], [-12.8, -4.98, 8.3], [-4.35, 0.36, 8.66], [-3.16, 2.56, 9.02], [-12.88, -7.49, 10.17], [-11.62, -5.28, 10.53], [-3.14, 0.11, 10.86], [-3.17, 2.53, 12.04], [-12.83, -6.22, 12.38], [-0.66, 0.7, 12.72], [-3.16, 0.12, 13.9], [-1.9, 2.3, 14.3], [-11.55, -6.47, 14.63], [-0.58, 0.69, 15.73], [-3.11, 1.36, 16.15], [-13.84, -5.95, 16.62], [-11.36, -6.57, 17.8], [-4.5, 0.22, 17.68], [-1.89, 0.55, 18.08], [-9.95, -5.69, 6.54], [-14.0, -3.36, 6.74], [-11.55, -2.74, 7.11], [-7.94, -4.98, 8.3], [-15.26, -4.36, 8.66], [-10.39, -6.88, 9.02], [-11.7, -2.77, 10.17], [-10.44, -0.56, 10.53], [-14.05, -4.61, 10.86], [-10.4, -6.91, 12.04], [-11.65, -1.5, 12.38], [-11.57, -4.03, 12.72], [-14.08, -4.64, 13.9], [-12.83, -2.44, 14.21], [-10.4, -1.76, 14.57], [-11.49, -4.06, 15.74], [-13.95, -3.42, 16.1], [-9.05, -5.87, 16.39], [-10.31, -1.86, 17.49], [-15.18, -4.33, 18.02], [-12.56, -3.41, 18.11], [-4.47, 2.55, 31.63], [-4.75, 0.43, 31.93], [-4.76, 0.43, 29.7], [-4.47, 2.55, 29.47], [-4.48, 2.56, 27.3], [-4.77, 0.43, 27.3], [-4.69, 0.42, 25.17], [-4.49, 2.53, 24.78], [-4.45, 2.56, 22.47], [-4.79, 0.4, 22.62], [-4.58, 0.49, 20.39], [-4.37, 2.61, 20.03], [-14.14, -5.0, 31.63], [-2.34, 2.32, 31.93], [-2.34, 2.32, 29.7], [-14.15, -5.0, 29.47], [-14.15, -5.0, 27.3], [-2.35, 2.32, 27.3], [-2.4, 2.13, 25.17], [-14.31, -5.16, 25.1], [-14.04, -5.03, 22.88], [-2.38, 2.29, 22.85], [-2.28, 2.35, 20.67], [-14.02, -4.98, 20.74], [-11.72, -3.11, 31.63], [-12.01, -5.24, 31.93], [-12.02, -5.24, 29.7], [-11.73, -3.11, 29.47], [-11.73, -3.11, 27.3], [-12.02, -5.23, 27.3], [-12.12, -5.16, 24.92], [-11.62, -3.03, 25.12], [-11.74, -3.12, 22.94], [-11.91, -5.2, 22.65], [-11.93, -5.2, 20.17], [-11.73, -3.06, 20.78], [-9.3, -1.23, 31.63], [-9.59, -3.35, 31.93], [-9.6, -3.35, 29.7], [-9.31, -1.22, 29.47], [-9.31, -1.22, 27.3], [-9.6, -3.35, 27.3], [-9.47, -3.44, 25.14], [-9.32, -1.24, 25.05], [-9.29, -1.17, 22.71], [-9.57, -3.29, 22.88], [-9.6, -3.34, 20.62], [-9.54, -1.25, 20.58], [-6.88, 0.66, 31.63], [-7.17, -1.46, 31.93], [-7.18, -1.46, 29.7], [-6.89, 0.67, 29.47], [-6.9, 0.67, 27.3], [-7.18, -1.46, 27.3], [-7.14, -1.32, 25.17], [-6.77, 0.75, 24.79], [-6.92, 0.69, 22.45], [-7.13, -1.43, 22.82], [-7.29, -1.49, 20.53], [-6.8, 0.7, 20.28], [-2.62, 0.19, 31.63], [-2.91, -1.93, 31.93], [-2.92, -1.93, 29.7], [-2.63, 0.19, 29.47], [-2.64, 0.2, 27.3], [-2.92, -1.93, 27.3], [-2.9, -1.88, 25.19], [-2.71, 0.11, 24.51], [-2.62, 0.18, 22.42], [-2.9, -1.94, 22.62], [-2.84, -1.77, 20.4], [-2.48, 0.34, 19.9], [-12.3, -7.36, 31.63], [-0.49, -0.04, 31.93], [-0.5, -0.04, 29.7], [-12.3, -7.36, 29.47], [-12.31, -7.36, 27.3], [-0.5, -0.04, 27.3], [-0.67, -0.07, 25.13], [-12.28, -7.35, 25.12], [-12.34, -7.26, 22.87], [-0.46, -0.01, 22.81], [-0.45, -0.03, 20.56], [-12.24, -7.27, 20.76], [-9.88, -5.48, 31.63], [-10.16, -7.6, 31.93], [-10.17, -7.6, 29.7], [-9.89, -5.47, 29.47], [-9.89, -5.47, 27.3], [-10.18, -7.59, 27.3], [-10.12, -7.78, 25.18], [-10.01, -5.58, 25.14], [-9.8, -5.42, 22.95], [-10.18, -7.58, 22.89], [-10.15, -7.61, 20.39], [-9.81, -5.52, 20.78], [-7.46, -3.59, 31.63], [-7.75, -5.71, 31.93], [-7.75, -5.71, 29.7], [-7.47, -3.58, 29.47], [-7.47, -3.58, 27.3], [-7.76, -5.71, 27.3], [-7.81, -5.56, 25.1], [-7.31, -3.47, 24.98], [-7.43, -3.56, 22.63], [-7.71, -5.7, 22.88], [-7.87, -5.81, 19.83], [-7.5, -3.78, 20.5], [-5.04, -1.7, 31.63], [-5.33, -3.82, 31.93], [-5.34, -3.82, 29.7], [-5.05, -1.7, 29.47], [-5.05, -1.69, 27.3], [-5.34, -3.82, 27.3], [-5.18, -3.83, 25.18], [-5.02, -1.68, 24.86], [-5.04, -1.75, 22.45], [-5.32, -3.81, 22.92], [-5.37, -3.93, 20.57], [-5.06, -1.71, 20.27]], "largest_force_eV_per_A": 0.064}, "run_times": ["structure search with the learned potential PET-MAD and D3 (204 atoms): 415 s on 16 vCPUs (AMD EPYC).", "r²SCAN+rVV10 relaxation of a slab in our DFT code, 3 runs (84 to 204 atoms): 99 to 2,310 s each on 16 vCPUs (AMD EPYC, Intel Xeon).", "r²SCAN+rVV10 single point of a slab in our DFT code, 3 runs (84 to 204 atoms): 75 to 592 s each on 16 vCPUs (Intel Xeon)."]}